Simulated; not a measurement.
{"formula": "CaNi2TeO6", "space_group": "R3", "property": "orbital make-up of the electronic states", "method": {"name": "r²SCAN+U (U = 2.4 eV on Ni), with Löwdin's projections of the states", "program": "our DFT code", "known_error": "In our tests on eleven compounds of Cr to Ni, VASP's U, which acts on other orbitals than our DFT code's, gave the d states 1 to 9 points more of the valence edge, in one made the lowest empty state another band's, and moved the d states' centre up by up to 0.4 eV and the anion's p down by up to 0.6 in the five where those were compared, while another choice of orbitals often changes a share by 10 to 60% of itself."}, "notes": ["Our DFT code projects the states on free atoms' orbitals, made orthogonal by Löwdin's method, and our own script averages over energy, so counts and shares are approximate.", "A shell's centre is the mean energy of the middle 80% of its filled states, over all its element's atoms, and its marks are the means around their 10% and 90% points. Its count includes its share of the bonds, so a formally empty shell has one too.", "What a shell has below the lowest energy that is counted, as in the 2s bands of N, O and F, is left out, so its count can be short.", "Energies are from the valence-band top, and states are counted down to −12 eV, or −17 for Te 5s. A shell may have gaps between its marks, so its centre is a mean and needn't be a level. Weight in a distant band can pull a mark far out, and the centre too.", "The U lowers the filled states of the shell that it acts on and raises the empty ones, so these figures depend on its size.", "The shares of the highest filled and the lowest empty state are means over any states that are degenerate with them. Those within 0.3 eV can differ, since a flatter band nearby can outweigh that state.", "The empty d shell of Ca is projected on for the shares, and not for the counts.", "The d shell of Ca is wide enough to take in part of the neighbours' states, so its weight in the filled states can be too high.", "These states are calculated without spin–orbit coupling, which would split Te 5p.", "The remaining notes are on the crystal's structure and ground state.", "In our tests on oxides of divalent Mn or Ni, the gap in r²SCAN with a U was mostly too narrow, by up to 1.8 eV.", "r²SCAN+U can choose the wrong magnetic order, or give one to a crystal that really has none."], "caution": "Some of these results are doubtful; see the notes after them.", "values": {"filled_shells": {"Ni 3d": {"electrons_per_atom": 8.2, "centre_eV": -2.57, "lower_mark_eV": -5.0, "upper_mark_eV": -0.7}, "Te 5s": {"electrons_per_atom": 0.7, "centre_eV": -9.59, "lower_mark_eV": -9.7, "upper_mark_eV": -7.9}, "Te 5p": {"electrons_per_atom": 1.2, "centre_eV": -5.6, "lower_mark_eV": -6.2, "upper_mark_eV": -3.1}, "O 2p": {"electrons_per_atom": 5.1, "centre_eV": -2.78, "lower_mark_eV": -5.8, "upper_mark_eV": -0.6}}, "shares_within_0.3_eV_of_the_valence_band_top_percent": {"O 2p": 68, "Ni 3d": 28, "Ca 3d": 1, "the rest": 2}, "shares_within_0.3_eV_of_the_conduction_band_bottom_percent": {"O 2p": 30, "Te 5s": 19, "Te 5p": 3, "Ni 3d": 3, "the rest": 45}, "shares_of_the_highest_filled_state_percent": {"O 2p": 73, "Ni 3d": 25, "the rest": 2}, "shares_of_the_lowest_empty_state_percent": {"O 2p": 26, "Te 5s": 18, "Te 5p": 3, "Ni 3d": 1, "the rest": 53}}, "structure": {"cell": {"a": 5.256, "c": 14.368}, "sites": [["Ca", "3a", 0, 0, 0], ["Ni", "3a", 0, 0, 0.2049], ["Ni", "3a", 0, 0, 0.7139], ["Te", "3a", 0, 0, 0.5161], ["O", "9b", 0.0182, 0.3406, 0.1165], ["O", "9b", 0.0722, 0.7042, 0.2709]], "relaxed_in": "r²SCAN+U (U = 2.4 eV on Ni)", "starting_structure": "a calculated one from the Alexandria database"}, "ground_state": {"method": "r²SCAN+U", "program": "our DFT code", "energy_above_hull_meV_per_atom": 18, "magnetic_order": "ferrimagnetic"}, "notes_on_the_results": {"notes": ["The rest of the states lies in shells that aren't named, such as most elements' outer s, or in no orbital, as between the atoms. At the conduction-band bottom it is so large that the named shells are a poor description. Most metals' empty p shells aren't projected on, so their neighbours' counts and shares take in part of that weight.", "The remaining notes are on the crystal's structure and ground state.", "Its opposed Ni moments are equal, as in an antiferromagnet, and it counts as ferrimagnetic only because no symmetry relates their sites."]}, "run_times": {"this_property": ["Our DFT code, r²SCAN+U single point with density of states, 2 runs (10 atoms, 6×6×6 k-mesh, 13×13×13 k-mesh for the density of states, spin-polarised): 45 to 51 s each on 16 vCPUs (AMD EPYC).", "Of these, the runs added for the analysis of the shells (methods run: r²SCAN+U) used 12 vCPU-minutes.", "Of these, the runs added for the analysis of the band edges (methods run: r²SCAN+U) used 14 vCPU-minutes.", "A calculation may also rest on runs that weren't added for it."]}}